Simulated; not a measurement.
{"formula": "Ru2SeS3", "space_group": "P2_1", "property": "electric field gradients and quadrupole couplings", "method": {"name": "r²SCAN", "program": "dft", "known_error": "In our tests on 74 crystals, 83 quadrupole couplings of various elements lay typically 10% from the measured ones, and within 25% four times in five, though small ones can be far off."}, "notes": ["The gradients are for atoms at rest. Vzz is the tensor's principal value of largest size. A coupling is the size of eQVzz/h, for the isotope's tabulated quadrupole moment Q (Stone, IAEA, INDC(NDS)-0833, 2021). A site's number counts its element's sites in the structure's order."], "structure": {"cell": {"a": 5.72, "b": 5.721, "c": 5.724, "beta": 90.69}, "sites": [["Ru", "2a", -0.0001, 0, 0.2594], ["Ru", "2a", 0.4925, 0.5082, 0.2515], ["Se", "2a", 0.1172, 0.8889, 0.8667], ["S", "2a", 0.1155, 0.6205, 0.3681], ["S", "2a", 0.3869, 0.1188, 0.3642], ["S", "2a", 0.3878, 0.3928, 0.8591]], "relaxed_in": "r²SCAN", "starting_structure": "a calculated one from the Materials Project"}, "values": {"sites": {"Ru1": {"Vzz_1e21_V_per_m2": -5.3, "asymmetry": 0.56, "isotope": "101Ru", "quadrupole_coupling_size_MHz": 59.0, "highest_NQR_line_MHz": 16.8}, "Ru2": {"Vzz_1e21_V_per_m2": -5.66, "asymmetry": 0.32, "isotope": "101Ru", "quadrupole_coupling_size_MHz": 63.0, "highest_NQR_line_MHz": 18.5}, "Se": {"Vzz_1e21_V_per_m2": 34.4, "asymmetry": 0.01}, "S1": {"Vzz_1e21_V_per_m2": 13.5, "asymmetry": 0.03, "Vzz_axis": "towards a neighbouring Se", "isotope": "33S", "quadrupole_coupling_size_MHz": 22.7, "highest_NQR_line_MHz": 11.4}, "S2": {"Vzz_1e21_V_per_m2": 15.4, "asymmetry": 0.01, "Vzz_axis": "towards a neighbouring S", "isotope": "33S", "quadrupole_coupling_size_MHz": 25.8, "highest_NQR_line_MHz": 12.9}, "S3": {"Vzz_1e21_V_per_m2": 15.3, "asymmetry": 0.03, "Vzz_axis": "towards a neighbouring S", "isotope": "33S", "quadrupole_coupling_size_MHz": 25.7, "highest_NQR_line_MHz": 12.9}}}, "ground_state": {"method": "r²SCAN", "program": "dft", "energy_above_hull_meV_per_atom": 25, "magnetic_order": "none"}, "notes_on_the_results": {"notes": ["By Löwdin's projections, S1's p orbital along the axis of Vzz holds 1.21 electrons, and the two across it 1.53 each on average; S2's p orbital along the axis of Vzz holds 1.16 electrons, and the two across it 1.53 each on average; S3's p orbital along the axis of Vzz holds 1.17 electrons, and the two across it 1.54 each on average. These counts move charge from anions to cations, so they compare only between sites with like neighbours, and to about 0.03 electron. In our tests such counts followed large changes of a gradient, but not always those of about 10%.", "The remaining notes are on the crystal's structure and ground state.", "At its size, the gap in r²SCAN is typically 20 to 40% too narrow, by our tests, and can be under half the real one."]}, "run_times": {"this_property": ["r²SCAN single point with electric field gradients (12 atoms, 200 k-points): 60 s on 4 vCPUs (Intel Xeon).", "r²SCAN single point (12 atoms, 200 k-points): 39 s on 4 vCPUs (AMD EPYC).", "Together these used 6.6 vCPU-minutes."]}}